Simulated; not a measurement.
{"title": "On α-AlF₃(01-12) at its sixfold site, one Al atom takes 1 CH₃CN", "sort": "ligand addition", "process": "A model of a step in thermal atomic layer etching. Materials and reagents are varied systematically, so this pair needn't be a known or workable etch.", "surface": "α-AlF₃(01-12) at its sixfold site. The reacting atom is one of the top Al atoms, chosen for its bonds to F. It starts with 6 F as neighbours, of which 1 F is terminal.", "notation": "Each energy is that of its equation's right side less the left, so it's negative where energy is released. What isn't in square brackets is a gas.", "series": [{"series": "On fluorides and fluorinated surfaces, a metal atom takes 1 CH₃CN", "what_changes": "the surface", "here": "α-AlF₃(01-12) at its sixfold site"}, {"series": "On surfaces of AlF₃, a metal atom takes 1 CH₃CN", "what_changes": "the face or the site", "here": "α-AlF₃(01-12) at its sixfold site"}, {"series": "On α-AlF₃(01-12) at its sixfold site, one Al atom takes 1 of a neutral base", "what_changes": "the ligand", "here": "CH₃CN"}, {"series": "On α-AlF₃(01-12) at its sixfold site, one Al atom takes one CH₃CN after another", "what_changes": "their number", "here": 1}], "method": {"slab": "The slab was cut from the crystal, at r²SCAN+rVV10's lattice, as a stoichiometric and nonpolar one whose ending the learned potential PET-MAD chose. Both its sides were relaxed in r²SCAN+rVV10 before its lowest atoms were held. For this record DFT relaxed all but the 56 held atoms of the slab's 192 (Al₄₈F₁₄₄), in a periodic cell of 13.87 by 13.87 Å at 88° (1.92 nm²) that is 30 Å high.", "dft": "Plane-wave PAW DFT in our DFT code, with a cutoff of 570 eV (around which the plane waves fade out), the Γ point alone, Gaussian smearing of 0.02 eV and a dipole correction. Each gas is one molecule in a box, at the same cutoff. Structures were converged on r²SCAN+rVV10's own forces, to 0.03 eV/Å unless a doubt says otherwise, by our optimiser, in which a learned potential only chooses the next point. Each energy is then a single point with a search for lower electronic states, magnetic ones included. The values in HSE06-D3(BJ), rev-vdW-DF2, RPBE and ωB97M-V are such single points on r²SCAN+rVV10's structures, and not those methods' own minima or saddles. RPBE has no dispersion term, so can put a state that dispersion binds, as it does a large adsorbed molecule, far too high.", "search": "Each changed surface was searched with the potential PET-MAD-S 1.6, learned from r²SCAN without spin, with D3(BJ) added, in 192 to 480 relaxations from random starts, short hot dynamics, ligands placed anew and hops of anions. Only forms in which every ligand is whole and bonded to the reacting atom, and no other metal atom has moved by over 1.6 Å, were counted. Those counts include a deeper search, from new starts and with more moves of anions, for the surface without its Al atom and 3 F. For the surface without its Al atom and 3 F, with its other metal atoms free to change sites, DFT also relaxed a form that was found from another start. The vacancy was also searched without the limit on moves. More starts were then made from these states' forms and their relatives' (with other ligands, or more or fewer, on this slab or a like one), and most were first relaxed and ranked with a second learned potential. Such a start led DFT to the given form of [the surface without its Al atom and 3 F, with its other metal atoms free to change sites]. This record's counts and times leave out that ranking, and the starts that weren't kept. Molecules' shapes and spins were searched with the learned potential OrbMol-v2. DFT relaxed the lowest one or few of each, and its own lowest is given. A lower form may exist.", "crystal": "The bulk crystal is AlF₃ in the space group R-3c, relaxed in r²SCAN+rVV10, with a 5×5×5 mesh of k-points."}, "known_errors": ["This sort of step hasn't been checked against measurements on surfaces.", "A search with twice the effort and another seed led DFT to a form of one of the changed surfaces over 0.1 eV lower in 11 of 46 repeated cases (by up to 1.33 eV). Those repeats were made without any deeper search. On halides, slabs with 1.5 to 2.1 times the atoms changed 12 cases' energies by 0.076 eV on average (2.1% of their mean size), and by at most 0.22. VASP, on the same structures and where it found the same total moments, changed 26 cases' energies by 0.035 eV on average (1.3% of their mean size), and by at most 0.18. A finer k-mesh changed 24 cases' energies by 0.007 eV on average (0.2% of their mean size), and by at most 0.08.", "With two or more ligands on the atom, one search alone can miss a far lower form. ", "Molecules and crystals passed our check of the changes between like cases, against measured or tabulated enthalpies, which include the vibrations that these energies lack. r²SCAN+rVV10's mean errors, with their shares of the enthalpies' mean size, were 0.17 eV (5%) for 19 sublimations of halides, 0.10 eV (9%) for 13 gaseous dimers and adducts, 0.31 eV (33%) for 9 gas reactions that each exchange two to four F for Cl (half of it from InF₃ alone) and 0.33 eV (35%) for 4 reactions that form gaseous acetylacetonates. In the first two groups its values mostly lie above the enthalpies. On r²SCAN+rVV10's structures the four shares were 4, 8, 50 and 52% in HSE06-D3(BJ); 11, 10, 39 and 46% in rev-vdW-DF2; 43, 42, 41 and 53% in RPBE; 4, 5, 35 and 24% in ωB97M-V.", "Energies are electronic ones, extrapolated to no smearing, with no zero-point, thermal or entropy terms and no spin–orbit coupling. They hold for this slab and coverage, and the slab's size wasn't varied for this case.", "These are differences between minima. No barrier was calculated, nor any decomposition of the ligands, and each gas is the one written molecule, though some would condense or form larger ones."], "values": [{"quantity": "energy to take up the last ligand", "definition": "[the starting surface] + CH₃CN → [the surface with 1 CH₃CN on its Al atom]", "eV": {"r²SCAN+rVV10": -1.68, "HSE06-D3(BJ)": -1.53, "rev-vdW-DF2": -1.47, "RPBE": -0.75, "ωB97M-V": -1.59}, "agreement": "The 4 methods with dispersion agree on the sign, and span 0.21 eV, or 12% of r²SCAN+rVV10's value. RPBE, without dispersion, has the same sign as r²SCAN+rVV10."}, {"quantity": "energy for the atom to leave with its ligands", "definition": "[the surface with 1 CH₃CN on its Al atom] → [the surface without its Al atom and 3 F] + AlF₃(CH₃CN)", "eV": {"r²SCAN+rVV10": 5.95, "HSE06-D3(BJ)": 5.4, "rev-vdW-DF2": 4.94, "RPBE": 2.93, "ωB97M-V": 5.71}, "agreement": "The 4 methods with dispersion agree on the sign, and span 1.01 eV, or 17% of r²SCAN+rVV10's value. RPBE, without dispersion, has the same sign as r²SCAN+rVV10."}, {"quantity": "energy for the atom to leave as its plain halide", "definition": "[the starting surface] → [the surface without its Al atom and 3 F] + AlF₃", "eV": {"r²SCAN+rVV10": 5.76, "HSE06-D3(BJ)": 5.3, "rev-vdW-DF2": 4.82, "RPBE": 3.32, "ωB97M-V": 5.52}, "agreement": "The 4 methods with dispersion agree on the sign, and span 0.94 eV, or 16% of r²SCAN+rVV10's value. RPBE, without dispersion, has the same sign as r²SCAN+rVV10."}, {"quantity": "energy of the whole removal from this site", "definition": "[the starting surface] + CH₃CN → [the surface without its Al atom and 3 F] + AlF₃(CH₃CN)", "eV": {"r²SCAN+rVV10": 4.26, "HSE06-D3(BJ)": 3.87, "rev-vdW-DF2": 3.47, "RPBE": 2.18, "ωB97M-V": 4.12}, "agreement": "The 4 methods with dispersion agree on the sign, and span 0.79 eV, or 19% of r²SCAN+rVV10's value. RPBE, without dispersion, has the same sign as r²SCAN+rVV10."}, {"quantity": "energy of the vacancy's healing", "definition": "[the surface without its Al atom and 3 F] → [the surface without its Al atom and 3 F, with its other metal atoms free to change sites]", "eV": {"r²SCAN+rVV10": -0.78, "HSE06-D3(BJ)": -0.61, "rev-vdW-DF2": -0.77, "RPBE": -0.86, "ωB97M-V": -0.8}, "agreement": "The 4 methods with dispersion agree on the sign, and span 0.19 eV, or 24% of r²SCAN+rVV10's value. RPBE, without dispersion, has the same sign as r²SCAN+rVV10."}, {"quantity": "energy of the whole removal from the bulk crystal", "definition": "[one Al atom's share of the bulk crystal] + CH₃CN → AlF₃(CH₃CN)", "eV": {"r²SCAN+rVV10": 1.93, "HSE06-D3(BJ)": 1.7, "rev-vdW-DF2": 1.48, "RPBE": 0.67, "ωB97M-V": 1.85}, "agreement": "The 4 methods with dispersion agree on the sign, and span 0.45 eV, or 23% of r²SCAN+rVV10's value. RPBE, without dispersion, has the same sign as r²SCAN+rVV10."}], "notes": ["In the search for the surface with 1 CH₃CN on its Al atom, the learned potential met a form 0.33 eV below its own lowest, in which a ligand was no longer bonded to the reacting atom, and which DFT didn't calculate. That form was passed over, so the state may be metastable.", "With 1 CH₃CN, 1 of the surface's own F has gone to a new site, and that state's energy includes this, on which the methods can differ much.", "The energies of leaving and removal are to the vacancy at the atom's own site. Adding the energy of healing gives them once its neighbours have moved."], "states": {"about": "All of these are r²SCAN+rVV10's, unless a key names another method. An atom's number is its place in the cell, and a bonded neighbour is any atom within about 1.3 times the sum of the covalent radii. A slab's gap and edges are those of the whole thin slab at its k-points, surface states and underside included, so they aren't the material's own. Where a molecule has no bound empty level, its LUMO is a state of its box. The dipole is the whole cell's, and is positive where its positive end is on top. Numbers differ from state to state. Positions are those of the reacting atom, its ligands and their bonded neighbours, or of the atoms around a vacancy, with the vacuum along +z.", "each": [{"state": "the starting surface", "formula": "Al₄₈F₁₄₄", "bonded_neighbours_Å": {"Al18": "F178 1.66, F65 1.84, F117 1.84, F105 1.85, F104 1.86, F61 1.90"}, "bonds_that_tie_it_to_the_surface_Å": {"Al18": [1.84, 1.84, 1.85, 1.86, 1.9]}, "bader_charges_e": {"Al18": 2.66}, "gap_eV": {"r²SCAN+rVV10": 6.76, "HSE06-D3(BJ)": 8.2}, "band_edges_from_the_vacuum_eV": {"r²SCAN+rVV10": {"highest_filled": -10.18, "lowest_empty": -3.42}, "HSE06-D3(BJ)": {"highest_filled": -11.37, "lowest_empty": -3.17}}, "dipole_e_Å": 0.0, "positions_Å": "Al18 10.82 0.39 14.92; F61 11.07 0.01 13.07; F65 12.62 0.09 15.10; F104 11.20 2.14 14.41; F105 9.06 0.62 14.42; F117 10.52 -1.41 15.13; F178 10.53 0.81 16.50"}, {"state": "the surface with 1 CH₃CN on its Al atom", "formula": "Al₄₈C₂H₃NF₁₄₄", "other_starts_relaxed_by_dft_lie_higher_by_eV": [0.03, 0.03], "bonded_neighbours_Å": {"Al18": "F104 1.77, F65 1.82, F117 1.83, F105 1.83, F61 1.84, N193 1.93"}, "bonds_that_tie_it_to_the_surface_Å": {"Al18": [1.77, 1.82, 1.83, 1.83, 1.84]}, "ligands'_bonds_to_metal_atoms_Å": ["CH₃CN: N193–Al18 1.93"], "rise_from_its_starting_place_Å": -0.12, "bader_charges_e": {"Al18": 2.65, "N193": -1.54, "sum over the ligands": 0.05}, "gap_eV": {"r²SCAN+rVV10": 6.42, "HSE06-D3(BJ)": 7.83}, "band_edges_from_the_vacuum_eV": {"r²SCAN+rVV10": {"highest_filled": -8.86, "lowest_empty": -2.44}, "HSE06-D3(BJ)": {"highest_filled": -10.02, "lowest_empty": -2.2}}, "dipole_e_Å": 1.08, "positions_Å": "Al18 10.85 0.37 14.79; F61 11.09 -0.09 13.03; F65 12.61 0.08 15.14; F104 11.22 2.04 14.33; F105 9.06 0.59 14.43; F117 10.52 -1.39 15.15; N193 10.44 0.86 16.61; C194 10.11 1.62 17.41; C195 9.66 2.55 18.40; H196 10.50 3.16 18.72; H197 8.90 3.19 17.94; H198 9.22 2.01 19.25"}, {"state": "CH₃CN", "formula": "C₂H₃N", "bader_charges_e": {"N1": -1.26}}, {"state": "the surface without its Al atom and 3 F", "formula": "Al₄₇F₁₄₁", "other_starts_relaxed_by_dft_lie_higher_by_eV": [0.15, 0.2, 0.44], "bonded_neighbours_Å": {"F102": "Al17 1.64", "F60": "Al3 1.68", "F101": "Al16 1.64", "F114": "Al28 1.64", "F64": "Al46 1.64", "Al28": "F114 1.64, F96 1.77, F78 1.77, F134 1.78, F180 1.89", "Al16": "F101 1.64, F174 1.75, F99 1.76, F98 1.80, F100 1.91", "Al35": "F90 1.72, F100 1.73, F103 1.73, F145 1.81, F176 1.81"}, "gap_eV": {"r²SCAN+rVV10": 6.41, "HSE06-D3(BJ)": 7.8}, "dipole_e_Å": 0.45, "positions_Å": "Al16 10.98 3.91 14.67; Al28 10.68 -3.07 14.68; Al35 7.49 3.81 14.68; F60 11.13 -0.07 12.99; F64 13.54 -0.17 16.00; F101 11.34 2.49 15.40; F102 8.86 0.47 15.27; F114 10.93 -2.30 16.10"}, {"state": "AlF₃(CH₃CN)", "formula": "AlC₂H₃NF₃", "bonded_neighbours_Å": {"Al1": "F2 1.65, F3 1.65, F4 1.65, N5 1.97"}, "bader_charges_e": {"Al1": 2.61, "F2": -0.88, "F3": -0.88, "F4": -0.88, "N5": -1.45}, "homo_lumo_gap_eV": {"r²SCAN+rVV10": 6.28, "HSE06-D3(BJ)": 7.89}, "positions_Å": "Al1 7.12 10.04 7.43; F2 8.38 10.77 6.65; F3 6.09 9.16 6.49; F4 6.43 10.90 8.66; N5 8.05 8.62 8.42; C6 8.59 7.80 9.00; C7 9.28 6.76 9.72; H8 8.55 6.09 10.17; H9 9.89 7.21 10.50; H10 9.91 6.20 9.04"}, {"state": "AlF₃", "formula": "AlF₃", "bonded_neighbours_Å": {"Al1": "F4 1.63, F3 1.63, F2 1.63"}, "bader_charges_e": {"Al1": 2.6, "F4": -0.87}}, {"state": "the surface without its Al atom and 3 F, with its other metal atoms free to change sites", "formula": "Al₄₇F₁₄₁", "other_starts_relaxed_by_dft_lie_higher_by_eV": [0.31, 0.48, 0.61, 0.78, 0.84], "bonded_neighbours_Å": {"F64": "Al46 1.63", "Al46": "F64 1.63, F144 1.77, F167 1.80, F103 1.81, F60 1.89", "F103": "Al16 1.78, Al46 1.81", "F60": "Al3 1.78, Al46 1.89", "F115": "Al28 1.64", "Al47": "F173 1.66, F157 1.76, F78 1.77, F164 1.79, F169 1.84", "Al17": "F149 1.77, F105 1.78, F104 1.82, F143 1.90, F136 1.93, F150 1.97", "Al34": "F177 1.63, F175 1.81, F162 1.82, F180 1.83, F149 1.84"}, "gap_eV": {"r²SCAN+rVV10": 6.68, "HSE06-D3(BJ)": 8.1}, "dipole_e_Å": 0.27}]}, "run_times": ["r²SCAN+rVV10 relaxation in our DFT code, with the learned potential PET-MAD choosing the steps, 14 runs (188 to 198 atoms): 61 to 572 s each on 16 vCPUs (AMD EPYC, AMD EPYC 9755, Intel Xeon).", "r²SCAN+rVV10 single point in our DFT code, with a search for lower electronic states, 14 runs (188 to 198 atoms): 74 to 230 s each on 16 vCPUs (AMD EPYC, AMD EPYC 9755, Intel Xeon, Intel Xeon 6975P-C).", "search for low forms with the learned potential PET-MAD and D3(BJ), 5 runs (188 to 198 atoms): 4,376 to 5,615 s each on 16 vCPUs (AMD EPYC).", "search for low forms with the learned potential PET-MAD and D3(BJ) (192 atoms): 3,108 s on 32 vCPUs (Intel Xeon).", "rev-vdW-DF2 single point in our DFT code, with a search for lower electronic states, 4 runs (188 to 198 atoms): 55 to 199 s each on 16 vCPUs (AMD EPYC, AMD EPYC 9755, Intel Xeon).", "RPBE single point in our DFT code, with a search for lower electronic states, 4 runs (188 to 198 atoms): 40 to 156 s each on 16 vCPUs (AMD EPYC, AMD EPYC 9755).", "HSE06-D3(BJ) single point in our DFT code, with a search for lower electronic states (192 atoms): 16 s on one H200.", "ωB97M-V single point in our DFT code, with a search for lower electronic states (192 atoms): 45 s on one H200.", "HSE06-D3(BJ) single point in our DFT code, with a search for lower electronic states, 3 runs (188 to 198 atoms): 20 to 26 s each on one H100.", "ωB97M-V single point in our DFT code, with a search for lower electronic states, 3 runs (188 to 198 atoms): 45 to 54 s each on one H100.", "search for a molecule's low forms with the learned potential OrbMol-v2, 3 runs (4 to 10 atoms): 13 to 21 s each on 8 vCPUs (AMD EPYC).", "r²SCAN+rVV10 relaxation of a molecule in our DFT code, with the learned potential OrbMol-v2 choosing the steps, 3 runs (4 to 10 atoms): 13 to 27 s each on 16 vCPUs (AMD EPYC).", "r²SCAN+rVV10 single point of a molecule in our DFT code, with a search for lower electronic states, 3 runs (4 to 10 atoms): 29 to 68 s each on 8 vCPUs (AMD EPYC, Intel Xeon).", "rev-vdW-DF2 single point of a molecule in our DFT code, with a search for lower electronic states, 3 runs (4 to 10 atoms): 18 to 59 s each on 8 vCPUs (AMD EPYC).", "RPBE single point of a molecule in our DFT code, with a search for lower electronic states, 3 runs (4 to 10 atoms): 10 to 82 s each on 8 vCPUs (AMD EPYC, Intel Xeon).", "HSE06-D3(BJ) single point of a molecule in our DFT code, with a search for lower electronic states, 2 runs (4 to 6 atoms): 20 to 26 s each on 8 vCPUs (AMD EPYC).", "a run of our DFT code that needed more memory (6 atoms): 226 s on 8 vCPUs (Intel Xeon).", "ωB97M-V single point of a molecule in our DFT code, with a search for lower electronic states, 2 runs (6 to 10 atoms): 77 to 88 s each on 16 vCPUs (AMD EPYC).", "HSE06-D3(BJ) single point of a molecule in our DFT code, with a search for lower electronic states (10 atoms): 43 s on 16 vCPUs (AMD EPYC).", "ωB97M-V single point of a molecule in our DFT code, with a search for lower electronic states (4 atoms): 63 s on 8 vCPUs (AMD EPYC).", "r²SCAN+rVV10 single point of the bulk crystal in our DFT code, with a search for lower electronic states (8 atoms): 4 s on 16 vCPUs (AMD EPYC).", "rev-vdW-DF2 single point of the bulk crystal in our DFT code, with a search for lower electronic states (8 atoms): 4 s on 16 vCPUs (AMD EPYC).", "RPBE single point of the bulk crystal in our DFT code, with a search for lower electronic states (8 atoms): 3 s on 16 vCPUs (AMD EPYC).", "HSE06-D3(BJ) single point of the bulk crystal in our DFT code, with a search for lower electronic states (8 atoms): 42 s on 16 vCPUs (AMD EPYC).", "ωB97M-V single point of the bulk crystal in our DFT code, with a search for lower electronic states (8 atoms): 23 s on one H200."]}